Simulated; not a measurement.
{"formula": "Ti5Cr", "space_group": "Cmmm", "property": "magnetic ground state among collinear orders", "method": {"name": "r²SCAN", "program": "dft", "known_error": "On metals of V to Ni other than oxides and halides in our tests, it told rightly whether a magnet has a net moment or is an antiferromagnet in 82 of 96, made strong magnets' net moments 14% too large on average, and gave moments to 13 of 22 that have no magnetic order. Its competing phases and elements may have used any of our builds. Put on one zero, their energies agreed within 0.13 meV per atom in nine of ten, but about one magnetic run in fifty ended in another state."}, "notes": ["The moments are spins alone, and a site's is that within a sphere whose radius is about 0.4 of its atom's shortest bond.", "A label such as Ti3 counts that element's sites, in the structure's order.", "r²SCAN puts the magnetic metals Cr, Fe and Co too low in energy beside many of their compounds, so one that has been made can seem unstable, most of all where that element is among its competing phases.", "Plain r²SCAN's moments in the antiferromagnetic metals that we tested were about right where the measured ones are large, but 1 to 2 μB too high where those are about 2 μB or less. Plain r²SCAN also gives moments, small or large, to many metals that have no magnetic order."], "caution": "Some of these results are doubtful; see the notes after them.", "values": {"magnetic_order": "antiferromagnetic", "kind_of_order_is_decided_in_this_method": true, "net_moment_μB_per_formula_unit": 0.0, "site_moments_μB": {"Ti3": [1.26, -1.26], "Cr": [3.18, -3.18]}, "list_of_orders": [{"order": "the ground state's order (spins opposed in all of the Cr–Ti3 pairs at 3.23 Å, all of the Ti3–Ti3 pairs at 3.23 Å and all at 3.27 Å)", "energy_meV_per_magnetic_atom": -219}, {"order": "spins opposed in all of the Cr–Ti3 pairs at 3.23 Å, all of the Ti3–Ti3 pairs at 3.23 Å and none at 3.27 Å", "energy_meV_per_magnetic_atom": -183}, {"order": "spins opposed in all of the Cr–Ti3 pairs at 3.23 Å, none of the Ti3–Ti3 pairs at 3.23 Å and all at 3.27 Å", "energy_meV_per_magnetic_atom": -171}, {"order": "parallel spins (0.9 μB on Ti)", "energy_meV_per_magnetic_atom": 0}]}, "structure": {"cell": {"a": 4.59, "b": 13.758, "c": 3.234}, "sites": [["Ti", "2a", 0, 0, 0], ["Ti", "4i", 0, 0.3367, 0], ["Ti", "4j", 0, 0.1655, 0.5], ["Cr", "2c", 0.5, 0, 0.5]], "relaxed_in": "r²SCAN", "starting_structure": "a calculated one from the Alexandria database"}, "ground_state": {"method": "r²SCAN", "program": "dft", "energy_above_hull_meV_per_atom": 56}, "notes_on_the_results": {"notes": ["By their coarse meshes of k-points, the list's energies can be several meV off.", "Spins are opposed in all of the Cr–Ti3 pairs at 3.23 Å and in all of the Cr–Cr pairs at 3.23 Å.", "This is the lowest state found from 23 collinear starts. The list's distances and energies, per magnetic atom, are from rougher runs with fewer k-points, on one structure close to the final one. With the two compared states relaxed and with the full k-points, this state lies 48 meV per magnetic atom below the state whose large Cr spins are parallel. The list leaves out further states, from −160 up. The atoms that count as magnetic here are 2/5 of the Ti and all of the Cr.", "Parallel spins gain 15.7 meV per magnetic atom when they are relaxed from the opposed order's symmetrised structure and larger moments. That shifts atoms by up to 0.33 Å, and the gain includes any tilts or other moves that come with it. The comparison of the orders is with that state."]}}